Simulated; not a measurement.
{"formula": "PdPt9In2", "space_group": "P4/mmm", "property": "electric field gradients and quadrupole couplings", "method": {"name": "r²SCAN", "program": "our DFT code", "known_error": "These runs use's own PAW data, which differ from the ground state's."}, "notes": ["The gradients are for atoms at rest. Vzz is the tensor's principal value of largest size. A coupling is the size of eQVzz/h, for the isotope's tabulated quadrupole moment Q (Stone, IAEA, INDC(NDS)-0833, 2021). A site's number counts its element's sites in the structure's order.", "Spin–orbit coupling is left out, which can move the gradients at and beside Pt and In. In our tests it moved some heavy elements' by next to nothing, and Bi's in Bi₂Se₃ by over half."], "caution": "Some of these results are doubtful; see the notes after them.", "structure": {"cell": {"a": 4.003, "c": 11.865}, "sites": [["Pd", "1a", 0, 0, 0], ["Pt", "1c", 0.5, 0.5, 0], ["Pt", "2e", 0, 0.5, 0.5], ["Pt", "2h", 0.5, 0.5, 0.3311], ["Pt", "4i", 0, 0.5, 0.1629], ["In", "2g", 0, 0, 0.3302]], "relaxed_in": "r²SCAN", "starting_structure": "a calculated one from the Alexandria database"}, "values": {"sites": {"Pd": {"Vzz_1e21_V_per_m2": -2.64, "asymmetry": 0.0, "isotope": "105Pd", "quadrupole_coupling_size_MHz": 42.1, "highest_NQR_line_MHz": 12.6}, "Pt1": {"Vzz_1e21_V_per_m2": 2.57, "asymmetry": 0.0, "Vzz_axis": "along c"}, "Pt2": {"Vzz_1e21_V_per_m2": -11.6, "asymmetry": 0.22, "Vzz_axis": "at right angles to c"}, "Pt3": {"Vzz_1e21_V_per_m2": -9.53, "asymmetry": 0.0, "Vzz_axis": "along c"}, "Pt4": {"Vzz_1e21_V_per_m2": -4.37, "asymmetry": 0.26, "Vzz_axis": "at right angles to c"}, "In": {"Vzz_1e21_V_per_m2": -0.76, "asymmetry": 0.0, "isotope": "115In", "quadrupole_coupling_size_MHz": 14.2, "highest_NQR_line_MHz": 2.36}}}, "ground_state": {"method": "r²SCAN", "program": "our DFT code", "energy_above_hull_meV_per_atom": 11, "magnetic_order": "none"}, "notes_on_the_results": {"notes": ["At Pt1, a coarser mesh of k-points changes the gradient by 9%.", "By Löwdin's projections in our DFT code, Pt2's d orbitals hold 9.03 electrons, and dxy + dx²−y² − (dxz + dyz)/2 − dz² is +0.05, with z along the axis of Vzz; Pt3's d orbitals hold 9.03 electrons, and dxy + dx²−y² − (dxz + dyz)/2 − dz² is +0.06, with z along the axis of Vzz; Pt4's d orbitals hold 9.01 electrons, and dxy + dx²−y² − (dxz + dyz)/2 − dz² is +0.05, with z along the axis of Vzz. These counts move charge from anions to cations, so they compare only between sites with like neighbours, and to about 0.03 electron. A positive imbalance makes Vzz more positive, but uneven p orbitals, which aren't counted, often outweigh it.", "The gradient at Pd, Pt1, Pt2, Pt3 and Pt4 is what is left of large parts that cancel. In our repeats of gradients over 0.3 × 10²¹ V/m² that passed our other checks, our DFT code's and VASP's sizes differed by over a quarter at 3 of 36 sites of Pd.", "At Pd and In, a coarser mesh of k-points may change the gradient by up to a quarter, or by 0.04 × 10²¹ V/m² where it is small.", "We haven't compared a gradient at Pt1, Pt2, Pt3 and Pt4 with measurement, so the known error doesn't cover it."]}, "run_times": {"this_property": ["Our DFT code, r²SCAN single point with electric field gradients (12 atoms, 968 k-points): 2.0 min on 4 vCPUs (Intel Xeon).", "Our DFT code, r²SCAN single point with electric field gradients on a coarser k-mesh as a check (12 atoms, 432 k-points): 21 s on 4 vCPUs (Intel Xeon).", "Our DFT code, r²SCAN single point (12 atoms, 486 k-points): 38 s on 4 vCPUs (AMD EPYC).", "Together these used 12 vCPU-minutes."]}}